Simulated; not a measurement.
{"formula": "EuPO4", "space_group": "P2_1/c", "property": "the elastic constants, and the bulk, shear and Young's moduli", "method": {"name": "small strains, starting from the crystal as relaxed in vdW-DF2", "program": "VASP 6.6.1", "run_in": "vdW-DF2", "as_run": ["VASP strained the relaxed crystal, in vdW-DF2."], "in_general": "The cell is strained slightly along each independent direction, its atoms are relaxed, and the elastic constants are read from the stresses, in the ground state's own method and magnetic order. The moduli are Hill's means for a dense polycrystal at 0 K. They say how a perfect crystal gives at first, and nothing of when it yields or breaks. Our DFT code, VASP or ABINIT gives the forces and stresses, and our own scripts fit the constants to them. Outside our DFT code they also relax the atoms, and they correct VASP's stress for its cutoff.", "caveats": ["The ground state's runs didn't search the filling of the open d or f shell, so a state of lower energy, perhaps with a gap, may have been missed."]}, "notes": ["VASP strained the relaxed crystal, in vdW-DF2."], "values": {"bulk_modulus_in_GPa": null, "shear_modulus_in_GPa": null, "Young's_modulus_in_GPa": null}, "structure": {"cell": {"a": 6.57, "b": 7.078, "c": 8.275, "beta": 126.44}, "sites": [["Eu", "4e", 0.1858, 0.157, 0.279], ["P", "4e", 0.3085, 0.661, 0.1973], ["O", "4e", 0.1217, 0.6665, 0.6172], ["O", "4e", 0.1871, 0.5059, 0.2494], ["O", "4e", 0.3388, 0.6008, 0.0311], ["O", "4e", 0.4147, 0.2096, 0.1224]], "relaxed_in": "vdW-DF2", "starting_structure": "a measured one from the Crystallography Open Database"}, "notes_on_the_results": {"notes": ["Stiffness: no result. A strained cell's calculation didn't finish."]}, "run_times": {"this_calculation": ["The learned potential PET-OMat, finite-difference Hessian to precondition DFT's relaxation, 5 runs (24 atoms): 11 to 18 s each on 4 vCPUs (Intel Xeon), summing to 76 s.", "VASP, vdW-DF2 relaxation in a fixed cell for the elastic constants, 4 runs (24 atoms, 392 k-points, spin-polarised): from 2.0 h (4 steps) to 3.0 h (6 steps) on 32 vCPUs (AMD EPYC), summing to 9.7 h.", "VASP, vdW-DF2 relaxation in a fixed cell for the elastic constants, unfinished (24 atoms, 392 k-points, spin-polarised): 5.0 h on 32 vCPUs (AMD EPYC).", "Together these used 472 vCPU-hours."]}}